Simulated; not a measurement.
{"formula": "SrPtGeO6", "space_group": "P-31c", "property": "band gap and magnetic moments under pressure", "method": {"name": "r²SCAN, from cells of slightly less and more volume with the shape and atoms relaxed, at 0 K", "program": "dft", "known_error": "In our tests of r²SCAN on nine mostly stiff crystals without moments, the gap's dE/d ln V was on average 1.0 eV from the measured one and its dE/dP 7 meV per GPa, though a soft crystal's error per GPa can be many times that, and those tests say nothing of a magnet's slopes."}, "notes": ["The remaining notes are on the crystal's structure and ground state.", "With spin–orbit coupling a gap in r²SCAN is usually too narrow, so it needn't be nearer the real one than the gap without.", "The magnetic orders were compared without spin–orbit coupling, which is strong on Pt, and can change which is lowest.", "r²SCAN can choose the wrong magnetic order, or give one to a crystal that really has none."], "caution": "Some of these results are doubtful; see the notes after them.", "structure": {"cell": {"a": 5.089, "c": 10.868}, "sites": [["Sr", "2b", 0, 0, 0], ["Pt", "2c", "1/3", "2/3", 0.25], ["Ge", "2d", "2/3", "1/3", 0.25], ["O", "12i", 0.0082, 0.3753, 0.6532]], "relaxed_in": "r²SCAN", "starting_structure": "a calculated one from the Alexandria database"}, "values": {"gap_slope_with_pressure_meV_per_GPa": -6.1, "gap_slope_with_log_volume_eV": 0.63, "least_direct_gap_slope_with_log_volume_eV": 0.64, "log_moment_slope_with_log_volume": 0.19, "hydrostatic_bulk_modulus_GPa": 103}, "ground_state": {"method": "r²SCAN", "program": "dft", "energy_above_hull_meV_per_atom": 89, "band_gap_eV": 0.2, "band_gap_with_spin_orbit_eV": 0.0, "magnetic_order": "antiferromagnetic"}, "notes_on_the_results": {"notes": ["With 1% less and more volume (steps of 0.01 in ln V), and the shape and atoms relaxed, in the same magnetic order, the pressure changes by +1.05 and −1.00 GPa, which is a bulk modulus of 103 GPa. Each 1% of volume changes a by 0.18% and c by 0.63%.", "The r²SCAN gap changes by −6 meV when squeezed and by +6 meV when stretched, so dE/d ln V is 0.63 eV and dE/dP is −6.1 meV per GPa.", "The least direct gap changes by −7 meV when squeezed and by +6 meV when stretched, so its dE/d ln V is 0.64 eV and its dE/dP is −6.3 meV per GPa.", "The integral of the spin density's size, which is 0.23 μB per atom, changes by −0.20% when squeezed and by +0.18% when stretched, so d ln m/d ln V is 0.19.", "A slope of under 1 eV in the volume is within the method's error, so even its sign is unsure.", "Spin–orbit coupling closes the gap in r²SCAN, so these values, which leave it out, may be far off.", "The remaining notes are on the crystal's structure and ground state.", "Without a U, the gap in r²SCAN of a compound with moments on an open d shell can be several times too narrow.", "By the formula's charges, its Pt has four 5d electrons, and in an octahedron spin–orbit coupling usually leaves such an ion with no moment (J = 0). So the real crystal may well have no moments on Pt, and no order of them. In our tests K₂OsBr₆ and Ba₂YIrO₆ kept their moments even with the coupling, though both are really non-magnetic (Warzanowski et al., doi:10.1103/PhysRevB.108.125120, 2023; and Hammerath et al., arXiv:1707.06027, 2017)."]}, "run_times": {"this_property": ["r²SCAN relaxation in a fixed cell, 5 runs (18 atoms, 256 k-points, spin-polarised): from 22 s (2 steps) to 29 s (4 steps) on 16 vCPUs (AMD EPYC), summing to 2.1 min.", "r²SCAN single point with band energies, 3 runs (18 atoms, 256 k-points, bands at 91 k-points, spin-polarised): 28 to 44 s each on 16 vCPUs (AMD EPYC), summing to 1.7 min.", "Together these used 60 vCPU-minutes."]}}